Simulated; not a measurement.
{"formula": "RbTlGeI4", "space_group": "I4mm", "property": "refractive index and optical absorption", "method": {"name": "r²SCAN+rVV10 by independent particles, moved to HSE06's gap, without excitons, local fields, phonons or spin–orbit coupling", "program": "dft", "known_error": "In our tests on 54 crystals with direct gaps over 1.2 eV, it missed the refractive index measured below the gap by 3% on average, while Abbe numbers were about a quarter too high, and absorption near the edge was often only half the measured."}, "notes": ["If p, d or f levels of Tl and I form a band edge, spin–orbit coupling mixes them, which can shrink the spread between polarisations.", "The onsets share the error of HSE06's gap. In our tests on 150 semiconductors to which it gave 1 to 4 eV, HSE06 missed the measured gap by 0.3 eV on average, and was up to about 1 eV too narrow in ionic ones.", "If this is a halide perovskite, its gap with the coupling is far too narrow: in our tests by 0.5 eV with germanium, and in static cubic cells by 1.1 to 2.1 with tin and 1.5 with lead.", "Coordinates of k are in the reciprocal axes of the conventional cell.", "The remaining notes are on the crystal's structure and ground state.", "Without spin–orbit coupling, the gap in r²SCAN+rVV10 of a halide of Tl or Pb is typically about 10% too narrow.", "With spin–orbit coupling a gap in r²SCAN+rVV10 is usually too narrow, so it needn't be nearer the real one than the gap without."], "caution": "Some of these results are doubtful; see the notes after them.", "values": {"refractive_index_at_long_wavelengths": 2.69, "electronic_permittivity": 7.23, "refractive_index_at_589_nm": 2.91, "refractive_index_at_589_nm_by_polarisation": {"across c": 3.09, "along c": 2.6}, "birefringence_at_long_wavelengths": 0.469, "birefringence_at_589_nm": 0.482, "abbe_number": null, "onset_of_direct_absorption_at_1_per_μm_eV": 1.18, "onset_above_band_gap_eV": 0.01, "onset_of_direct_absorption_at_10_per_μm_eV": 1.71, "direct_absorption_at_589_nm_per_μm": 15, "efficiency_of_an_ideal_solar_cell_0.5_μm_thick_by_direct_absorption_percent": 33.0}, "structure": {"cell": {"a": 5.752, "c": 17.808}, "sites": [["Rb", "2a", 0, 0, 0], ["Tl", "2a", 0, 0, 0.2759], ["Ge", "2a", 0, 0, 0.6421], ["I", "2a", 0, 0, 0.463], ["I", "2a", 0, 0, 0.8023], ["I", "4b", 0, 0.5, 0.1385]], "relaxed_in": "r²SCAN+rVV10", "starting_structure": "a calculated one from the Alexandria database"}, "ground_state": {"method": "r²SCAN+rVV10", "program": "dft", "energy_above_hull_meV_per_atom": 62, "magnetic_order": "none"}, "notes_on_the_results": {"notes": ["Every transition is moved up by 0.30 eV, which makes the least direct gap 1.18 eV, as in HSE06. That is also its band gap, to within 0.02 eV.", "The transition across r²SCAN+rVV10's least direct gap, at the zone-boundary point k = (0.5, 0.5, 0), is allowed: its Kane energy 2|p|²/m is 5.18 eV, as a mean over polarisations (7.8 across c and 0.00 along c). Another strong transition lies only 0.08 eV higher, and isn't counted.", "Some polarisation reaches 1 per μm at 1.18 eV, and at 2.46 eV all of them do, a spread of 1.28 eV. By axis, it is first reached at 1.18 eV across c and 2.46 eV along c.", "Up to 8 eV, the mean ε₂, smoothed by 0.1 eV, has peaks of 7.2 at 2.4 eV, 6.8 at 3.8 eV and 8.2 at 4.6 eV.", "Light of 589 nm lies above the direct gap, so the index there is the real part of a complex one, which we haven't tested and which can change fast with the wavelength. The mean index doesn't rise from 656 nm to 486, where it is 2.85 and 1.98, so it has no Abbe number.", "Sunlight (AM1.5G) offers 41.3 mA/cm² above the band gap of 1.17 eV, of which a film 500 nm thick on a mirror, with no reflection at its front, absorbs 40.7. With only the radiative loss of a perfect absorber with that gap, a film's efficiency would be 33.0%.", "Spin–orbit coupling, which is left out, narrows the least direct gap by 0.13 eV, and may move the onsets by as much."]}, "run_times": {"this_property": ["HSE06 single point with band energies (7 atoms, 75 k-points, bands at 3 k-points): 51 s on 16 vCPUs (Intel Xeon).", "r²SCAN+rVV10 single point with independent-particle optics (7 atoms, 75 k-points, 102 bands, k·p interpolation between the k-points): 72 s on 4 vCPUs (Intel Xeon).", "r²SCAN+rVV10 single point with independent-particle optics (7 atoms, 75 k-points, 1 k-point for the optics, 14 empty bands): 46 s on 4 vCPUs (Intel Xeon).", "Together these used 21 vCPU-minutes."]}}